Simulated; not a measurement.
{"material": "amorphous Si₅₁Li₃₃B₁₆ oxide", "nominal_atomic_percent": {"B": 6.6, "Li": 13.61, "O": 58.76, "Si": 21.03}, "how_its_cells_were_made": "The learned potential PET-MAD-S 1.6 cooled 6 melts of about 99 atoms (starting temperature 3900 to 4200 K) at 110 to 120 K/ps, with its pressure corrected to DFT's, to 45% of their starting temperature, and then to 300 K in a few ps. VASP, in r²SCAN+rVV10 without spin, then relaxed each glass's atoms and volume at 0 K. Springs kept the hot anions from pairing. So fast a quench leaves more disorder than a real glass has, and the composition may really crystallise or unmix.", "cell": "Number 2 of 6. One cell's values scatter about the glass's.", "atoms_in_the_cell": {"B": 6, "Li": 14, "O": 58, "Si": 21}, "structure": {"method": "A learned potential's quench, last relaxed in r²SCAN+rVV10 by our DFT code.", "cubic_cell_side_angstrom": 10.833, "positions_angstrom": {"B": [[10.68, 9.73, 8.6], [7.25, 3.53, 10.61], [4.65, 3.58, 3.67], [1.68, 6.17, 3.42], [6.36, 9.03, 7.74], [1.06, 0.79, 2.92]], "Li": [[2.74, 1.37, 4.99], [0.63, 4.38, 7.39], [9.21, 2.66, 6.35], [1.93, 7.37, 5.83], [6.44, 7.17, 9.91], [2.83, 9.77, 7.46], [4.65, 3.88, 9.26], [0.18, 6.62, 8.29], [10.5, 10.14, 0.73], [0.25, 8.74, 3.73], [5.38, 2.9, 1.26], [4.95, 7.76, 1.85], [0.43, 3.25, 4.17], [9.27, 10.74, 3.14]], "O": [[2.41, 7.06, 10.2], [1.5, 10.3, 2.97], [6.4, 0.25, 4.36], [2.42, 5.78, 2.29], [2.84, 0.32, 0.88], [9.83, 2.42, 8.25], [5.98, 1.62, 6.52], [3.06, 7.97, 7.27], [8.06, 4.54, 3.41], [0.25, 1.06, 1.76], [8.18, 1.8, 3.16], [10.1, 3.38, 2.39], [3.46, 4.76, 0.13], [10.34, 2.71, 10.68], [1.34, 9.08, 0.66], [3.5, 1.38, 9.38], [3.71, 8.96, 2.08], [5.11, 10.44, 10.57], [10.6, 4.87, 8.98], [6.98, 6.4, 4.84], [4.72, 6.38, 6.15], [9.74, 9.9, 9.72], [6.09, 4.18, 6.14], [4.1, 2.88, 4.9], [4.09, 3.06, 7.54], [6.0, 0.89, 1.84], [7.59, 10.71, 10.82], [7.98, 6.99, 2.44], [1.56, 2.49, 7.89], [9.28, 9.32, 1.94], [8.25, 0.4, 6.26], [4.92, 4.97, 3.93], [7.71, 3.32, 1.1], [6.57, 9.12, 1.76], [8.01, 8.11, 10.75], [1.6, 3.38, 1.26], [9.94, 9.94, 4.64], [5.03, 6.93, 0.19], [10.68, 1.06, 6.32], [0.66, 0.15, 8.64], [6.02, 9.76, 6.64], [10.06, 9.53, 7.32], [10.25, 3.99, 5.67], [9.59, 6.4, 4.51], [5.97, 3.38, 10.38], [1.35, 1.7, 3.8], [1.02, 5.1, 4.06], [0.62, 6.17, 6.51], [7.42, 9.4, 8.51], [4.2, 5.91, 8.72], [3.12, 0.67, 6.77], [5.68, 7.9, 8.11], [3.87, 3.46, 2.44], [0.65, 8.53, 8.93], [8.19, 3.91, 9.68], [2.96, 9.63, 9.51], [1.57, 7.4, 3.9], [5.9, 2.84, 3.42]], "Si": [[10.74, 5.47, 5.26], [9.77, 3.61, 9.43], [5.06, 2.92, 6.23], [1.84, 8.54, 10.03], [2.44, 9.76, 1.74], [6.57, 1.41, 3.26], [3.07, 1.8, 7.86], [8.06, 8.37, 1.6], [3.81, 6.24, 10.32], [6.25, 10.46, 0.86], [9.75, 10.53, 6.08], [8.21, 9.52, 9.9], [0.2, 2.64, 1.28], [6.67, 0.27, 5.97], [0.27, 1.48, 7.84], [8.48, 3.3, 2.49], [4.32, 7.08, 7.54], [3.59, 0.07, 10.31], [5.69, 5.49, 5.24], [8.19, 6.11, 3.79], [2.82, 4.38, 1.6]]}}, "density": {"method": "The volume that VASP's r²SCAN+rVV10 gave after the learned potential's quench.", "known_error": "It was 4% from the measured density (root mean square) in 45 oxide glasses and dense films.", "g_per_cm3": 2.19}, "thermal_conductivity": {"method": "Calculated by the harmonic theory of Allen and Feldman, in r²SCAN+rVV10 without spin, by our plane-wave PAW DFT code. That relaxed the cell's atoms again at its volume, to 0.003 eV/Å, and found its force constants by perturbation theory, at 500 eV and Γ. They were interpolated to 4×4×4 wavevectors, with the long-ranged forces of the Born charges. A mode's diffusivity sums its couplings to the others by the heat flux, and we gave that sum's delta function a Gaussian's standard deviation of 1.5 meV, which is four spacings of the lower half of the modes. The modes have Bose–Einstein statistics, and the structure is frozen at every temperature. Anharmonicity, the long free paths of sound waves, any electrons' heat and a film's interfaces are left out.", "known_error": "It usually reads low, and it failed its check on films. For about 55 bulk oxide glasses at room temperature, it gave a median 0.8 of the measured value, and 0.65 to 1.1 for eight in ten. About a quarter of those were measured as diffusivities, which we multiplied by our own heat capacities. For 19 oxide and nitride films the median was 0.8 too, but that range was 0.5 to 1.6, and it predicted the changes between one laboratory's films no better than assuming none. In–Zn and In–Ga–Zn oxides read 0.45 to 0.75, and no oxide of Hf or Zr could be checked. Other temperatures are nearly unchecked, and the cold values can be much lower still, as Si₃N₄'s was at 100 K.", "at_300_k_w_per_m_k": 0.815, "along_x_y_and_z_at_300_k_w_per_m_k": [0.833, 0.733, 0.88], "by_temperature_w_per_m_k": {"100 K": 0.388, "150 K": 0.551, "200 K": 0.667, "250 K": 0.752, "300 K": 0.815, "400 K": 0.902, "500 K": 0.956, "600 K": 0.992}}, "dielectric_response": {"method": "Perturbation theory in r²SCAN+rVV10 by our DFT code, on a shifted 2×2×2 mesh, with the ions' part from the harmonic modes at Γ. One soft mode can dominate that part in a cell.", "known_error": "These weren't themselves checked against measurements. In 356 oxide cells both constants were a median 2% above those of a method in VASP, whose static constant erred by about 25% against measured oxides. That one was 1.6 to 1.8 times too high for five of nine films with much La or Zr, and only 0.4 to 0.6 of the four highest measured constants, those of Nb₂O₅, SrTa₂O₆, LaLuO₃ and a bismuth borate.", "electronic_dielectric_constant": 2.25, "static_dielectric_constant": 5.04, "mean_born_charges_e": {"B": 2.23, "Li": 1.04, "O": -1.6, "Si": 3.1}}, "run_times": ["r²SCAN+rVV10 relaxation, perturbation theory with a field and Allen–Feldman sums in our DFT code (99 atoms): 408 s on 16 vCPUs (AMD EPYC)."]}